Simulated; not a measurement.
{"formula": "CaRuO3", "space_group": "R-3", "property": "Bader charges", "method": {"name": "r²SCAN, with Bader's analysis of the density", "program": "our DFT code", "known_error": "In our tests on over 100 crystals, our DFT code's and VASP's mean charges of an element differed by 0.01 e in the median, and by about 0.3 e at most, in perchlorates, where our DFT code's match a calculation with all the electrons."}, "notes": ["A Bader charge is not an oxidation state: in a salt it's usually smaller, and in an alloy it also counts how the atoms share the space.", "Our own script averages the atoms' charges, and gives any maximum of the density on a bond between two like atoms of a non-metal or metalloid to those atoms.", "The remaining notes are on the crystal's structure and ground state.", "r²SCAN can choose the wrong magnetic order, or give one to a crystal that really has none."], "caution": "The crystal's structure or ground state is in some doubt; see the notes after the results.", "values": {"mean_charges_e": {"Ca": 1.59, "Ru": 1.83, "O": -1.14}, "mean_basin_volumes_Å3": {"Ca": 11.8, "Ru": 11.1, "O": 13.2}}, "structure": {"cell": {"a": 5.417, "c": 14.753}, "sites": [["Ca", "6c", 0, 0, 0.1364], ["Ru", "6c", 0, 0, 0.3383], ["O", "18f", 0.013, 0.3907, 0.9262]], "relaxed_in": "r²SCAN", "starting_structure": "a calculated one from the Open Quantum Materials Database"}, "ground_state": {"method": "r²SCAN", "program": "our DFT code", "energy_above_hull_meV_per_atom": 89, "magnetic_order": "antiferromagnetic", "kind_of_order_is_decided_in_this_method": false}, "notes_on_the_results": {"notes": ["The remaining notes are on the crystal's structure and ground state.", "The crystal lies 89 meV per atom above another structure of this formula, a measured one (COD 1533864) in space group Pnma.", "The magnetic order is undecided, since the states that were compared may fill their orbitals differently.", "Without a U, the gap in r²SCAN of a compound with moments on an open d shell can be several times too narrow.", "The ground state leaves out spin–orbit coupling, which is strong on Ru, and can change or remove the moments, and with them the order and any gap."]}, "run_times": {"this_property": ["Our DFT code, r²SCAN single point with Bader charges (10 atoms, 7×7×7 k-mesh, spin-polarised): 17 s on 16 vCPUs (AMD EPYC)."]}}